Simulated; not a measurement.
{"formula": "Na3Nd2ErTe6", "space_group": "C2/m", "property": "relaxed structure and formation energy", "method": {"name": "r²SCAN+rVV10", "program": "our DFT code"}, "notes": ["A learned potential took the relaxation's first steps, and DFT finished it. No distortion of lower symmetry was looked for, except any that an order of spins or orbitals brings, so the crystal may be unstable against one.", "The values with spin–orbit coupling rest on a further run, with no atom moved. All the others leave it out. In our tests on six compounds, our DFT code and VASP differed by 0.01 eV per atom on average in the coupling's effect on the formation energy.", "The hull is built from a list of measured and predicted phases of these elements, in the same method. Most of those were relaxed by a learned potential and then loosely by DFT, which in a few left the potential's cell as it was.", "A label such as Na1 counts that element's sites, in the structure's order.", "The formation energy is relative to bcc Na, double hcp Nd, hcp Er (taken without spin, though weak 5d moments would lower that metal by about 20 meV per atom in r²SCAN with 4f frozen) and trigonal Te.", "Our list of phases has no other structure of this formula, so none was compared.", "Nd and Er are calculated as trivalent, with their 4f electrons held in the core, so those moments and levels are left out. Their PAW files are pslibrary's, regenerated with an added f projector that was set by agreement with VASP.", "Holding 4f in the core leaves false steps in formation energy from one lanthanide to the next. The energy above the hull mostly cancels these steps. A frozen 4f shell overstates the lanthanides' contraction. In our r²SCAN tests against measured cells, insulators' volumes were typically 2% too large with Pr or Nd and 1 to 2% too small with Dy to Tm, against 0.5% too large with Y, La or Lu.", "The gap in r²SCAN+rVV10 is typically 20 to 30% too narrow, by our tests.", "With spin–orbit coupling a gap in r²SCAN+rVV10 is usually too narrow, so it needn't be nearer the real one than the gap without.", "Its values with spin–orbit coupling are our DFT code's without it, plus the changes that VASP finds in r²SCAN, since our DFT code can't add it with our PAW files that hold 4f electrons in the core."], "structure": {"cell": {"a": 7.731, "b": 13.392, "c": 7.867, "beta": 109.14}, "sites": [["Na", "2a", 0, 0, 0], ["Na", "4g", 0, 0.3304, 0], ["Nd", "4h", 0, 0.1662, 0.5], ["Er", "2d", 0, 0.5, 0.5], ["Te", "4i", 0.2566, 0, 0.7398], ["Te", "8j", 0.2417, 0.338, 0.7396]], "relaxed_in": "r²SCAN+rVV10", "before_relaxation": {"source": "a calculated one from the Alexandria database", "space_group": "C2/m", "cell": {"a": 7.792, "b": 13.501, "c": 8.009, "beta": 108.97}, "sites": [["Na", "2a", 0, 0, 0], ["Na", "4g", 0, 0.3305, 0], ["Nd", "4h", 0, 0.1662, 0.5], ["Er", "2d", 0, 0.5, 0.5], ["Te", "4i", 0.2551, 0, 0.736], ["Te", "8j", 0.2407, 0.3379, 0.7361]]}}, "values": {"formation_energy_eV_per_atom": -1.567, "energy_above_hull_meV_per_atom": 3, "band_gap_eV": 1.4, "gap_is_direct": false, "least_direct_gap_eV": 1.95, "density_g_per_cm3": 5.57, "volume_Å3_per_atom": 32.06, "magnetic_order_without_4f_moments": "none", "formation_energy_with_spin_orbit_eV_per_atom": -1.553, "band_gap_with_spin_orbit_eV": 1.1, "least_direct_gap_with_spin_orbit_eV": 1.84, "dimensions_of_bonding": 3, "is_polar": false, "nearest_neighbours_Å": {"Er–Te": 3.07, "Nd–Te": 3.16, "Na–Te": 3.19}, "neighbours": {"Na1": "6 Te (4 at 3.19 and 2 at 3.28 Å) [NaTe₆ octahedron, angles 86 to 94°]", "Na2": "6 Te (2 at 3.19, 2 at 3.22 and 2 at 3.25 Å) [NaTe₆ octahedron, angles 85 to 93°]", "Nd": "6 Te (4 at 3.16 and 2 at 3.17 Å) [NdTe₆ octahedron]", "Er": "6 Te at 3.07 Å [ErTe₆ octahedron]", "Te1": "1 Er at 3.07 Å, 2 Nd at 3.16 Å and 3 Na (2 at 3.22 and 1 at 3.28 Å)", "Te2": "1 Er at 3.07 Å, 2 Nd at 3.16 and 3.17 Å and 3 Na (2 at 3.19 and 1 at 3.25 Å)"}, "lowest_mixture_of_other_formulas": [{"formula": "NaNdTe2", "space_group": "R-3m", "share_of_atoms": 0.667, "formation_energy_eV_per_atom": -1.579, "structure_is_by_analogy": true}, {"formula": "NaErTe2", "space_group": "R-3m", "share_of_atoms": 0.333, "formation_energy_eV_per_atom": -1.552, "structure_is_by_analogy": true}], "energy_above_that_mixture_meV_per_atom": 3}, "notes_on_the_results": {"notes": ["Through its 6 Te, each Na shares edges with 6 Na, 4 Nd and 2 Er, and corners with 4 Nd and 2 Er. Through its 6 Te, Nd shares edges with 6 Na, 3 Nd and 3 Er, and corners with 6 Na. Through its 6 Te, Er shares edges with 6 Na and 6 Nd, and corners with 6 Na.", "No moments survive from a start with parallel spins.", "The band gap is indirect, from Γ to the zone-boundary point k = (0, 1, 0). The least direct gap lies at the zone-boundary point k = (0.5, 0.5, −0.5). Here k is in the reciprocal axes of the conventional cell.", "In VASP's r²SCAN, the gap with spin–orbit coupling is 1.13 eV, against 1.43 eV without it. Its band edges weren't searched for again with spin–orbit coupling, so its gap with that may be too wide."], "on_the_method": {"known_error": "On compounds with a large volume per atom in our tests, it missed measured formation enthalpies by 0.06 eV per atom and volumes by 1.7% on average. Its competing phases and elements may have used any of our builds. Put on one zero, their energies agreed within 0.13 meV per atom in nine of ten, but about one magnetic run in fifty ended in another state."}}, "run_times": {"relaxation_and_ground_state": ["The learned potential PET-OMat, first guess at the structure, which DFT may not use (12 atoms): 12 s on 4 vCPUs (AMD EPYC).", "Our DFT code, r²SCAN+rVV10 single point (12 atoms, 3×3×3 k-mesh, spin-polarised): 20 s on 4 vCPUs (Intel Xeon).", "Our DFT code, r²SCAN+rVV10 single point (12 atoms, 108 k-points): 7 s on 16 vCPUs (AMD EPYC).", "Our DFT code, r²SCAN+rVV10 relaxation (12 atoms, 3×3×3 k-mesh, 5 steps): 7 s on 16 vCPUs (Intel Xeon).", "Our DFT code, r²SCAN+rVV10 single point with band energies, 2 runs (12 atoms, 3×3×3 k-mesh): 14 s (bands at 81 k-points) and 14 s (bands at 52 k-points) on 16 vCPUs (Intel Xeon).", "Our DFT code, r²SCAN+rVV10 single point with band energies (12 atoms, 3×3×3 k-mesh, bands at 15 k-points): 28 s on 4 vCPUs (Intel Xeon)."]}}